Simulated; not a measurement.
{"formula": "VSb2", "space_group": "I4/mcm", "property": "electric field gradients and quadrupole couplings", "method": {"name": "r²SCAN", "program": "dft", "known_error": "In our tests on 74 crystals, none a known magnet or with a U, 83 quadrupole couplings lay typically 10% from the measured ones, but small ones can be far off, and in four salts with nearly degenerate d orbitals Fe's Mössbauer splittings were mostly 1.6 to 3 times too large."}, "notes": ["The gradients are for atoms at rest. Vzz is the tensor's principal value of largest size. A coupling is the size of eQVzz/h, for the isotope's tabulated quadrupole moment Q (Stone, IAEA, INDC(NDS)-0833, 2021).", "Spin–orbit coupling is left out, which can move the gradients at and beside Sb. In our tests it moved some heavy elements' by next to nothing, and Bi's in Bi₂Se₃ by over half.", "The gradients are those of the magnetic state, whose order, uneven filling of the orbitals or slight distortion can give a site a gradient or an asymmetry that the structure's symmetry forbids. Where it makes a site's atoms differ, the largest is given. An NQR line leaves out the hyperfine field of that order, which would split it.", "The remaining notes are on the crystal's structure and ground state.", "A real form can lie above another if it is made at high pressure or temperature. DFT can also misrank two forms, as r²SCAN puts rutile above anatase, and hcp Co above bcc.", "r²SCAN can give a metal moments that are too large, or that the real one lacks, and can choose the wrong order.", "r²SCAN's large moments on V made several metals' volumes over 5% too large in our tests."], "caution": "Some of these results are doubtful; see the notes after them.", "structure": {"cell": {"a": 6.542, "c": 5.999}, "sites": [["V", "4a", 0, 0, 0.25], ["Sb", "8h", 0.1546, 0.6546, 0]], "relaxed_in": "r²SCAN", "starting_structure": "a measured one from the Crystallography Open Database"}, "values": {"sites": {"V": {"Vzz_1e21_V_per_m2": -1.52, "asymmetry": 0.0, "isotope": "51V", "quadrupole_coupling_size_MHz": 1.91, "highest_NQR_line_MHz": 0.409}, "Sb": {"Vzz_1e21_V_per_m2": 10.1, "asymmetry": 0.48, "Vzz_axis": "at right angles to c (towards a neighbouring Sb)", "isotope": "121Sb", "quadrupole_coupling_size_MHz": 133, "highest_NQR_line_MHz": 38.3}}}, "ground_state": {"method": "r²SCAN", "program": "dft", "energy_above_hull_meV_per_atom": 105, "magnetic_order": "antiferromagnetic"}, "notes_on_the_results": {"notes": ["By Löwdin's projections, Sb's p orbital along the axis of Vzz holds 1.03 electrons, and the two across it 1.20 each on average. These counts move charge from anions to cations, so they compare only between sites with like neighbours, and to about 0.03 electron. In our tests an imbalance of under 0.2 electron followed the gradient poorly.", "At V, a coarser mesh of k-points may change the gradient by up to a quarter, or by 0.04 × 10²¹ V/m² where it is small.", "The remaining notes are on the crystal's structure and ground state.", "Its volume ends 6% larger and its cell's c ends 6% longer than in the measured structure from which it began, which is beyond the usual error.", "Another structure of this formula, one built by analogy with a form of CrSb₂, in space group Pnnm, lies 50 meV per atom below the crystal."]}, "run_times": {"this_property": ["r²SCAN single point with electric field gradients, 2 runs (12 atoms, spin-polarised): 25 s (360 k-points) and 32 s (686 k-points) on 16 vCPUs (AMD EPYC).", "r²SCAN single point (12 atoms, 360 k-points, spin-polarised): 26 s on 16 vCPUs (AMD EPYC).", "Together these used 22 vCPU-minutes."]}}